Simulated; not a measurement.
{"material": "amorphous Si₅₃Ge₃₀Al₁₇ oxide", "family": "silicate glasses and oxynitrides", "design": {"base": "Si", "second": "Ge", "second_percent": 30, "third": "Al", "third_percent": 17, "fourth": null, "fourth_percent": 0, "nitrogen": 0}, "nominal_atomic_percent": {"Al": 5.83, "Ge": 10.29, "O": 65.69, "Si": 18.18}, "method": "The learned potential PET-MAD-S 1.6 cooled 6 melts of about 100 atoms (starting temperature 4000 to 4400 K) at 88 to 98 K/ps, with its pressure corrected to DFT's, to 45% of their starting temperature, and then to 300 K in a few ps. r²SCAN+rVV10 then relaxed each glass's atoms and volume at 0 K. Springs kept the hot anions from pairing. So fast a quench leaves more disorder than a real glass has, and the composition may really crystallise or unmix. VASP then calculated the cells in r²SCAN+rVV10 at one k-point, without spin. A cell counts as relaxed if no force is over 0.15 eV/Å. A learned potential proposes how the ions follow a strain or a field, and directions in which it slides are pinned. That can leave one cell's modulus a fifth too high. The moduli are Voigt's averages, an upper bound. Neighbours are counted within 1.32 times the cation's usual distance to its three nearest anions, and their means are over the cations. The mean bond length averages each kind of bond's median. The formation energy is from the elements' crystals and molecules, whose runs had their own cutoff and k-meshes, with no correction. The electrons' responses are plain r²SCAN's. The spectrum is of independent electrons on a finer mesh, with the empty bands raised by HSE06's shift. Tauc's line is fitted where α is 30,000 to 200,000 per cm, and no gap is given where it ends well below the cells' lowest transitions. The index is at 633 nm, from ε∞ in a finite field, with that spectrum's dispersion.", "check_against_measurements": {"summary": "Against measurements on dense films and bulk glasses of oxides and oxynitrides, this method's mean error, and its root-mean-square error in a change, were: density 1% low and 5% (45 cases); Young's modulus 18% low and 21% (29 cases); index 1% high and 3% (34 cases); dielectric constant κ 3% low and 37% (76 cases); Tauc gap 13% low and 23% (31 cases, and 1 with no value). Over amorphous materials of all sorts, they were 1% high and 2% for 50 bond lengths, and 1% high and 13% for 53 coordination numbers. No formation energy or thermal conductivity was compared.", "properties": {"density": {"bar": "met", "least_change_taken_as_resolved": "12%"}, "Young's modulus": {"bar": "missed, with an error in a change of 21% (23% among films), against a bar of 11% and 64% for predicting no change", "least_change_taken_as_resolved": "26%"}, "refractive index": {"bar": "missed, with an error in a change of 4.1% among films, against a bar of 3.5% and 19% for predicting no change", "least_change_taken_as_resolved": "7%"}, "dielectric constant κ": {"bar": "missed, with an error in a change of 37% (45% among films), against a bar of 15% and 90% for predicting no change", "least_change_taken_as_resolved": "57%"}, "Tauc gap": {"bar": "missed, with an error in a change of 23%, against a bar of 9% and 39% for predicting no change", "least_change_taken_as_resolved": "26%"}, "mean bond length": {"bar": "missed, with an error in a change of 2.7% among films, against a bar of 2% and 22% for predicting no change", "least_change_taken_as_resolved": "4%"}, "mean coordination number": {"bar": "missed, with an error in a change of 13% (15% among films), against a bar of 10% and 69% for predicting no change", "least_change_taken_as_resolved": "17%"}}}, "density_g_per_cm3": {"mean": 2.746, "standard_error": 0.038, "cells": 6}, "youngs_modulus_gpa": {"mean": 63.169, "standard_error": 2.126, "cells": 6}, "refractive_index": {"mean": 1.537, "standard_error": 0.01, "cells": 4}, "static_dielectric_constant": {"mean": 4.883, "standard_error": 0.126, "cells": 4}, "tauc_gap_ev": {"mean": 5.45, "standard_error": 0.223, "cells": 4}, "mean_coordination": {"mean": 4.039, "standard_error": 0.016, "cells": 6}, "mean_bond_length_angstrom": {"mean": 1.679, "standard_error": 0.003, "cells": 6}, "formation_energy_ev_per_atom": {"mean": -2.588, "standard_error": 0.008, "cells": 6}, "reuss_lower_bound_on_youngs_modulus_gpa": 54.347, "neighbours": {"Al": {"O": {"number": 4.056, "median_distance_angstrom": 1.744}}, "Ge": {"O": {"number": 4.065, "median_distance_angstrom": 1.745}}, "O": {"Al": {"number": 0.369, "median_distance_angstrom": 1.744}, "Ge": {"number": 0.636, "median_distance_angstrom": 1.745}, "Si": {"number": 1.106, "median_distance_angstrom": 1.62}}, "Si": {"O": {"number": 4.018, "median_distance_angstrom": 1.62}}}, "spectrum": {"note": "Near and below the gap it includes the defect states that so fast a quench leaves.", "photon_energy_ev": [4.5, 5.0, 5.5, 6.0, 6.5, 7.0, 7.5, 8.0, 8.5], "epsilon_2": [0.005, 0.001, 0.012, 0.066, 0.165, 0.347, 0.548, 0.702, 0.809]}, "notes_on_the_results": {"remarks": ["HSE06's highest filled and lowest empty levels at Γ, which may be a defect's, lie 4.84, 5.41, 5.48, 4.39 eV apart in the cells. It puts the six levels on each side of the gap 1.31 eV further apart, on average, than r²SCAN does.", "Tauc's line is fitted to the cells' mean r²SCAN spectrum of independent electrons, raised by that much, where α is 30,000 to 200,000 cm⁻¹. α first reaches 10,000 cm⁻¹ at 5.85 eV and 100,000 cm⁻¹ at 7.40 eV.", "The cells' own indices are 1.537, 1.511, 1.537, 1.562, and those cells' mean density is 2.776 g/cm³."]}, "run_times": ["melt and quench on the learned potential PET-MAD-S 1.6 (with VASP's single points, to correct its pressure), 6 runs (99 to 102 atoms): 8,138 to 25,279 s each on 4 vCPUs (AMD EPYC).", "r²SCAN+rVV10 relaxation in VASP, 6 runs (99 to 102 atoms): 574 to 2,256 s each on 16 vCPUs (AMD EPYC).", "r²SCAN response to a field in VASP, 4 runs (99 to 102 atoms): 1,251 to 2,452 s each on 16 vCPUs (AMD EPYC, Intel Xeon).", "r²SCAN+rVV10 force constants in VASP, 4 runs (99 to 102 atoms): 910 to 1,318 s each on 16 vCPUs (AMD EPYC, Intel Xeon).", "r²SCAN+rVV10 elastic constants in VASP, 6 runs (99 to 102 atoms): 1,724 to 3,126 s each on 16 vCPUs (AMD EPYC, Intel Xeon).", "HSE06 levels in VASP, 4 runs (99 to 102 atoms): 169 to 245 s each on 16 vCPUs (AMD EPYC, Intel Xeon).", "r²SCAN optical spectrum in VASP, 4 runs (99 to 102 atoms): 414 to 782 s each on 16 vCPUs (AMD EPYC, Intel Xeon).", "r²SCAN response to a field in VASP (again, by damped steps, as the Born charges had missed their sum rule), 3 runs (99 to 102 atoms): 2,158 to 5,133 s each on 16 vCPUs (AMD EPYC)."]}